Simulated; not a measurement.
{"formula": "C14H12F2O8Zn", "space_group": "C2/c", "property": "Bader charges", "method": {"name": "r²SCAN+rVV10, with Bader's analysis of the density", "program": "our DFT code", "known_error": "In our tests on over 100 crystals, our DFT code's and VASP's mean charges of an element differed by 0.01 e in the median, and by about 0.3 e at most, in perchlorates, where our DFT code's match a calculation with all the electrons."}, "notes": ["Sites are numbered by element in the order of the structure's list, and are given only where an element's atoms differ by 0.05 e or more.", "A Bader charge is not an oxidation state: in a salt it's usually smaller, and in an alloy it also counts how the atoms share the space.", "Our own script averages the atoms' charges, and gives any maximum of the density on a bond between two like atoms of a non-metal or metalloid to those atoms.", "The remaining notes are on the crystal's structure and ground state.", "In a crystal of molecules, the gap in r²SCAN+rVV10 was typically 35 to 45% narrower than by G₀W₀ in our tests."], "structure": {"cell": {"a": 15.206, "b": 5.202, "c": 17.397, "beta": 92.78}, "sites": [["Zn", "4e", 0, 0.0268, 0.25], ["H", "8f", 0.023, 0.2672, 0.5423], ["H", "8f", 0.0662, 0.3632, 0.8338], ["H", "8f", 0.146, 0.1837, 0.8048], ["H", "8f", 0.1656, 0.276, 0.3593], ["H", "8f", 0.1979, 0.2897, 0.2115], ["H", "8f", 0.2238, 0.4052, 0.9554], ["C", "8f", 0.0612, 0.376, 0.1511], ["C", "8f", 0.0905, 0.2567, 0.5647], ["C", "8f", 0.1224, 0.4342, 0.6199], ["C", "8f", 0.1465, 0.0707, 0.5397], ["C", "8f", 0.2109, 0.4198, 0.6469], ["C", "8f", 0.2341, 0.2714, 0.3796], ["C", "8f", 0.2336, 0.0518, 0.5667], ["O", "8f", 0.0189, 0.3764, 0.3678], ["O", "8f", 0.0826, 0.2186, 0.8007], ["O", "8f", 0.0941, 0.2132, 0.201], ["O", "8f", 0.2458, 0.4127, 0.1998], ["F", "8f", 0.1164, 0.1001, 0.9857]], "relaxed_in": "r²SCAN+rVV10", "starting_structure": "a measured one from the Crystallography Open Database"}, "values": {"mean_charges_e": {"Zn": 1.41, "H": 0.38, "C": 0.39, "O": -1.25, "F": -0.7}, "charges_of_unlike_sites_e": {"H1": 0.13, "H2": 0.66, "H3": 0.66, "H4": 0.11, "H5": 0.65, "H6": 0.1, "C1": 1.66, "C2": 0.03, "C3": 0.0, "C4": 0.47, "C5": 0.53, "C6": 0.01, "C7": 0.01, "O1": -1.27, "O2": -1.28, "O3": -1.24, "O4": -1.23}, "mean_basin_volumes_Å3": {"Zn": 10.7, "H": 3.7, "C": 9.1, "O": 16.1, "F": 16.0}}, "ground_state": {"method": "r²SCAN+rVV10", "program": "our DFT code", "energy_above_hull_meV_per_atom": 197, "magnetic_order": "none"}, "notes_on_the_results": {"notes": ["The remaining notes are on the crystal's structure and ground state.", "Its volume ends 8% smaller than in the measured structure from which it began. The calculation leaves out thermal and zero-point expansion."]}, "run_times": {"this_property": ["Our DFT code, r²SCAN+rVV10 single point with Bader charges (74 atoms, 80 k-points): 57 s on 16 vCPUs (Intel Xeon)."]}}